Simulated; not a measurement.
{"formula": "Y2Co3Ge4", "space_group": "Cmce", "property": "electric field gradients and quadrupole couplings", "method": {"name": "r²SCAN", "program": "dft", "known_error": "In our tests on 74 crystals, none a known magnet or with a U, 83 quadrupole couplings lay typically 10% from the measured ones, but small ones can be far off, and in four salts with nearly degenerate d orbitals Fe's Mössbauer splittings were mostly 1.6 to 3 times too large."}, "notes": ["The gradients are for atoms at rest. Vzz is the tensor's principal value of largest size. A coupling is the size of eQVzz/h, for the isotope's tabulated quadrupole moment Q (Stone, IAEA, INDC(NDS)-0833, 2021). A site's number counts its element's sites in the structure's order.", "The remaining notes are on the crystal's structure and ground state.", "r²SCAN puts the magnetic metals Cr, Fe and Co too low in energy beside many of their compounds, so one that has been made can seem unstable, most of all where that element is among its competing phases.", "r²SCAN can give a metal moments that are too large, or that the real one lacks, and can choose the wrong order."], "caution": "Some of these results are doubtful; see the notes after them.", "values": {"sites": {"Y": {"Vzz_1e21_V_per_m2": -3.9, "asymmetry": 0.59}, "Co1": {"Vzz_1e21_V_per_m2": -2.62, "asymmetry": 0.47, "Vzz_axis": "at 27° to its shortest bond (to Ge)", "isotope": "59Co", "quadrupole_coupling_size_MHz": 26.6, "highest_NQR_line_MHz": 5.58}, "Co2": {"Vzz_1e21_V_per_m2": -4.43, "asymmetry": 0.6, "isotope": "59Co", "quadrupole_coupling_size_MHz": 44.9, "highest_NQR_line_MHz": 9.27}, "Ge1": {"Vzz_1e21_V_per_m2": 11.8, "asymmetry": 0.15, "isotope": "73Ge", "quadrupole_coupling_size_MHz": 55.9, "highest_NQR_line_MHz": 9.3}, "Ge2": {"Vzz_1e21_V_per_m2": -6.11, "asymmetry": 0.89, "isotope": "73Ge", "quadrupole_coupling_size_MHz": 29.0, "highest_NQR_line_MHz": 4.51}}}, "structure": {"cell": {"a": 5.527, "b": 14.475, "c": 7.166}, "sites": [["Y", "8f", 0, 0.1126, 0.4058], ["Co", "4a", 0, 0, 0], ["Co", "8e", 0.25, 0.2761, 0.25], ["Ge", "8e", 0.25, 0.4413, 0.25], ["Ge", "8f", 0, 0.1858, 0.0269]], "relaxed_in": "r²SCAN", "starting_structure": "a calculated one from the Alexandria database"}, "ground_state": {"method": "r²SCAN", "program": "dft", "energy_above_hull_meV_per_atom": 109, "magnetic_order": "antiferromagnetic"}, "notes_on_the_results": {"notes": ["By Löwdin's projections, Co1's d orbitals hold 7.91 electrons, and dxy + dx²−y² − (dxz + dyz)/2 − dz² is −0.02, with z along the axis of Vzz; Co2's d orbitals hold 7.92 electrons, and dxy + dx²−y² − (dxz + dyz)/2 − dz² is −0.12, with z along the axis of Vzz. These counts move charge from anions to cations, so they compare only between sites with like neighbours, and to about 0.03 electron. A positive imbalance makes Vzz more positive, but uneven p orbitals, which aren't counted, often outweigh it.", "At Y, Ge1 and Ge2, a coarser mesh of k-points may change the gradient by up to a quarter, or by 0.04 × 10²¹ V/m² where it is small.", "The gradients are those of the magnetic state, whose order, uneven filling of the orbitals or slight distortion can give a site a gradient or an asymmetry that the structure's symmetry forbids. Where it makes a site's atoms differ, the largest is given. Vzz runs from −4.43 to −4.10 at Co2. An NQR line leaves out the hyperfine field of that order, which would split it.", "Where the asymmetry is near 1, Vzz's sign and axis say little.", "The remaining notes are on the crystal's structure and ground state.", "In its magnetic order, a distortion strains the crystal by up to 0.2% and shifts atoms by up to 0.02 Å, which is averaged out in the structure that is given."]}, "run_times": {"this_property": ["r²SCAN single point with electric field gradients, 2 runs (36 atoms, spin-polarised): 12 min (96 k-points) and 24 min (180 k-points) on 16 vCPUs (Intel Xeon).", "r²SCAN single point (36 atoms, 210 k-points, spin-polarised): 38 min on 16 vCPUs (Intel Xeon).", "Together these used 20 vCPU-hours."]}}